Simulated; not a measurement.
{"formula": "MoO(PO4)", "space_group": "Cc", "property": "phonon spectrum", "method": {"name": "harmonic phonons by finite displacements in r²SCAN+U", "program": "The DFT code for the forces and phonopy 4.13 for the interpolation, with our own scripts for the force constants and sums", "known_error": "In our tests of r²SCAN on magnetic insulators, mostly with a U, the highest optical frequency at Γ, without any longitudinal shift, was typically 1% from the measured one and at worst 35% (17 crystals), and the entropy, which lacks the spins' part, up to 22% too low (4)."}, "notes": ["The force constants are from frozen waves at 10 distinct wavevectors, on a superlattice that is at least 14 Å across.", "The LO–TO splitting is from Born charges and ε∞ found by perturbation theory with PBEsol+U, on the crystal as relaxed in PBEsol+U, with a U of 4.38 eV on Mo, so the longitudinal modes and the highest frequency are less sure than the rest.", "The optical frequencies at Γ are without the shift of the longitudinal modes.", "The sums over the modes are given whether or not the crystal survives to each temperature, and leave out anharmonicity, thermal expansion and the spins' part.", "An instability between the calculated wavevectors could be missed, as could a weak one to a uniform strain.", "The Debye temperature is that of a Debye spectrum with the same mean frequency, and can lie far from the usual one, which rests on the sound waves.", "The dispersion's lines are in the reciprocal axes of the conventional cell, and run from Γ up to the wave that doubles the primitive cell. A point with * is interpolated, which is least sure for the lowest branches, and can make a real mode imaginary. At ζ = 0 the longitudinal modes have their shift for that direction.", "Wavevectors q are in the reciprocal axes of the conventional cell.", "The remaining notes are on the crystal's structure and ground state.", "The gap in r²SCAN+U may be too narrow, but a U on Mo or W can also open a gap in a crystal that is really a metal.", "r²SCAN+U can choose the wrong magnetic order, or give one to a crystal that really has none.", "A U can give moments to a compound with one d electron that really has none, as it does the metal SrVO₃, and VO₂, whose ions really pair."], "caution": "The crystal's structure or ground state is in some doubt; see the notes after the results.", "structure": {"cell": {"a": 7.456, "b": 7.125, "c": 7.38, "beta": 117.78}, "sites": [["Mo", "4a", 0, 0.2311, 0], ["P", "4a", 0.2071, 0.3667, 0.7092], ["O", "4a", 0.0513, 0.4933, 0.5417], ["O", "4a", 0.1019, 0.2342, 0.7935], ["O", "4a", 0.2131, 0.1681, 0.212], ["O", "4a", 0.3104, 0.2391, 0.6181], ["O", "4a", 0.3667, 0.4866, 0.8818]], "relaxed_in": "r²SCAN+U (U = 2.7 eV on Mo)", "starting_structure": "a calculated one from the Materials Project"}, "values": {"has_imaginary_modes": false, "highest_frequency_cm-1": 1184, "optical_frequencies_at_gamma_cm-1": [111, 139, 143, 147, 169, 192, 197, 217, 222, 262, 271, 293, 296, 298, 309, 327, 356, 371, 402, 420, 440, 456, 462, 524, 538, 604, 618, 623, 644, 886, 968, 978, 990, 995, 1009, 1025, 1042, 1061, 1144], "highest_longitudinal_frequency_at_gamma_cm-1": 1169, "frequencies_at_zone_boundary_cm-1": {"q = (1/2, 1/2, 1/2)": [55, 88, 97, 112, 129, 160, 171, 186, 204, 208, 217, 233, 251, 275, 284, 292, 303, 315, 315, 359, 368, 391, 430, 434, 467, 472, 520, 541, 593, 618, 638, 655, 886, 975, 980, 990, 1004, 1017, 1043, 1055, 1114, 1184], "q = (1, 0, 0)": [71, 113, 121, 137, 143, 149, 177, 198, 198, 206, 228, 239, 248, 265, 281, 294, 316, 319, 324, 346, 348, 373, 421, 429, 458, 481, 506, 554, 610, 624, 629, 656, 884, 971, 985, 991, 1005, 1013, 1043, 1046, 1145, 1158], "q = (1/2, 1/2, 0)": [74, 101, 111, 123, 133, 152, 162, 175, 196, 210, 223, 234, 246, 272, 284, 296, 310, 315, 328, 348, 361, 382, 429, 437, 457, 473, 523, 538, 610, 621, 637, 651, 937, 946, 985, 993, 998, 1020, 1041, 1049, 1112, 1178], "q = (0, 0, 1/2)": [78, 78, 118, 118, 124, 124, 146, 146, 182, 182, 212, 212, 273, 273, 292, 292, 310, 310, 353, 353, 382, 382, 452, 452, 462, 462, 528, 528, 608, 608, 639, 639, 945, 945, 987, 987, 1017, 1017, 1051, 1051, 1145, 1145], "q = (1, 0, 1/2)": [92, 92, 126, 126, 162, 162, 192, 192, 207, 207, 224, 224, 260, 260, 291, 291, 309, 309, 326, 326, 362, 362, 422, 422, 469, 469, 539, 539, 607, 607, 650, 650, 938, 938, 990, 990, 1006, 1006, 1046, 1046, 1151, 1151]}, "dispersion_cm-1": {"(ζ, 0, 0)": {"ζ = 0": [0, 0, 0, 111, 139, 143, 147, 169, 192, 201, 217, 226, 262, 273, 293, 296, 300, 327, 355, 361, 373, 402, 435, 440, 456, 462, 524, 539, 604, 618, 624, 644, 919, 968, 988, 995, 1009, 1025, 1042, 1060, 1136, 1144], "ζ = 1/2": [77, 104, 125, 128, 141, 148, 164, 166, 179, 210, 221, 224, 256, 262, 280, 291, 312, 317, 350, 357, 371, 375, 430, 432, 458, 472, 523, 539, 608, 610, 642, 647, 936, 945, 989, 995, 1002, 1020, 1045, 1051, 1145, 1150], "ζ = 1": [71, 113, 121, 137, 143, 149, 177, 198, 198, 206, 228, 239, 248, 265, 281, 294, 316, 319, 324, 346, 348, 373, 421, 429, 458, 481, 506, 554, 610, 624, 629, 656, 884, 971, 985, 991, 1005, 1013, 1043, 1046, 1145, 1158]}, "(0, ζ, 0)": {"ζ = 0": [0, 0, 0, 112, 139, 143, 149, 169, 193, 197, 218, 222, 268, 271, 293, 298, 303, 309, 327, 359, 371, 418, 420, 444, 456, 509, 524, 538, 604, 618, 623, 645, 886, 968, 978, 990, 1009, 1025, 1038, 1061, 1144, 1157], "ζ = 1/2": [62, 68, 84, 104, 161, 165, 173, 180, 186, 196, 219, 228, 263, 272, 289, 291, 296, 311, 331, 356, 371, 390, 418, 437, 460, 493, 515, 547, 595, 626, 631, 655, 886, 970, 982, 994, 1006, 1014, 1038, 1057, 1140, 1161], "ζ = 1": [71, 113, 121, 137, 143, 149, 177, 198, 198, 206, 228, 239, 248, 265, 281, 294, 316, 319, 324, 346, 348, 373, 421, 429, 458, 481, 506, 554, 610, 624, 629, 656, 884, 971, 985, 991, 1005, 1013, 1043, 1046, 1145, 1158]}, "(0, 0, ζ)": {"ζ = 0": [0, 0, 0, 111, 140, 143, 147, 169, 192, 202, 217, 225, 262, 273, 296, 296, 307, 320, 327, 355, 376, 402, 440, 453, 458, 462, 524, 539, 605, 618, 625, 644, 922, 968, 980, 995, 1009, 1025, 1042, 1060, 1138, 1144], "ζ = 1/4*": [32, 58, 71, 121, 132, 137, 148, 159, 190, 192, 212, 221, 264, 275, 295, 296, 303, 320, 333, 359, 377, 394, 445, 457, 457, 462, 525, 535, 604, 615, 630, 644, 929, 961, 983, 990, 1014, 1022, 1045, 1058, 1141, 1145], "ζ = 1/2": [78, 78, 118, 118, 124, 124, 146, 146, 182, 182, 212, 212, 273, 273, 292, 292, 310, 310, 353, 353, 382, 382, 452, 452, 462, 462, 528, 528, 608, 608, 639, 639, 945, 945, 987, 987, 1017, 1017, 1051, 1051, 1145, 1145]}}, "density_of_states": {"bin_width_cm-1": 100, "percent_of_modes": [5, 17, 16, 14, 10, 5, 9, 0, 1, 9, 9, 5]}, "mean_frequency_cm-1": 492, "mean_frequency_by_element_cm-1": {"Mo": 270, "P": 641, "O": 506}, "debye_temperature_of_the_mean_frequency_K": 943, "widest_gap_cm-1": 226, "branch_groups": [{"branches": 28, "range_cm-1": [0, 554], "kinetic_energy_percent": {"O": 71, "Mo": 20}}, {"branches": 4, "range_cm-1": [593, 658], "kinetic_energy_percent": {"O": 65, "P": 30}}, {"branches": 6, "range_cm-1": [884, 1025], "kinetic_energy_percent": {"O": 70, "P": 26}}, {"branches": 2, "range_cm-1": [1038, 1061], "kinetic_energy_percent": {"O": 95}}, {"branches": 2, "range_cm-1": [1111, 1184], "kinetic_energy_percent": {"O": 70, "P": 29}}], "zero_point_energy_meV_per_atom": 91.4, "vibrational_free_energy_meV_per_atom": {"50 K": 91, "100 K": 90, "200 K": 83, "298 K": 70, "600 K": -3, "1000 K": -150}, "vibrational_entropy_J_per_K_mol_atoms": {"50 K": 0.9, "100 K": 3.7, "200 K": 10.2, "298 K": 16.0, "600 K": 29.3, "1000 K": 40.9}, "isochoric_heat_capacity_J_per_K_mol_atoms": {"50 K": 2.2, "100 K": 6.4, "200 K": 12.5, "298 K": 16.2, "600 K": 21.5, "1000 K": 23.5}, "isochoric_specific_heat_at_298_K_J_per_g_K": 0.549, "mean_on_site_force_constant_N_per_m": {"Mo": 665, "P": 968, "O": 345}, "rms_displacement_along_one_axis_at_298_K_Å": {"Mo": 0.068, "P": 0.068, "O": 0.096}, "rms_displacement_along_one_axis_at_0_K_Å": {"Mo": 0.033, "P": 0.039, "O": 0.059}, "rms_displacement_by_axis_at_298_K_Å": {"Mo": {"a": 0.063, "b": 0.073, "c": 0.062}, "P": {"a": 0.064, "b": 0.069, "c": 0.065}, "O": {"a": 0.099, "b": 0.092, "c": 0.098}}}, "ground_state": {"method": "r²SCAN+U", "program": "dft", "energy_above_hull_meV_per_atom": 6, "magnetic_order": "antiferromagnetic"}, "notes_on_the_results": {"notes": ["The zone's boundary is listed only where a wave doubles the cell. The softest mode there has 56% of its kinetic energy on Mo and 38% on O.", "The forces are those of its calculated antiferromagnetic order at 0 K.", "The remaining notes are on the crystal's structure and ground state.", "The crystal lies 6 meV per atom above another structure of this formula, one from the Materials Project in space group P4/n."]}, "run_times": {"this_property": ["r²SCAN+U single point, 275 runs (spin-polarised): from 24 s (28 atoms, 96 k-points) to 3.9 min (56 atoms, 48 k-points) on 16 vCPUs (Intel Xeon), summing to 6.3 h.", "PBEsol+U single point, 3 runs (28 atoms, spin-polarised): from 39 s (36 k-points) to 80 s (5×5×5 k-mesh) on 4 vCPUs (Intel Xeon), summing to 2.8 min.", "PBEsol+U search for the lowest filling of the orbitals (28 atoms, 8 k-points, spin-polarised, light settings): 59 s on 4 vCPUs (Intel Xeon 6975P-C).", "PBEsol+U relaxation (28 atoms, 36 k-points, spin-polarised, 7 steps): 29 s on 16 vCPUs (AMD EPYC).", "PBEsol+U single point with band energies, 2 runs (28 atoms, 5×5×5 k-mesh, spin-polarised): 1.8 min (bands at 20 k-points) and 4.9 min (bands at 76 k-points) on 4 vCPUs (Intel Xeon).", "PBEsol+U DFPT permittivity and Born charges with their ground state (28 atoms, 48 k-points, 96-point k-mesh for the field's response in a reduced basis, spin-polarised): 7.0 min on 16 vCPUs (Intel Xeon).", "phonopy, phonon spectrum and thermal properties from given force constants (14 atoms): 4 s on 4 vCPUs (AMD EPYC).", "phonopy, phonon density of states from given force constants (14 atoms): 2 s on 4 vCPUs (AMD EPYC).", "phonopy, phonon dispersion from given force constants (14 atoms): 1 s on 4 vCPUs (Intel Xeon).", "Together these used 103 vCPU-hours."]}}